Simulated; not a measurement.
{"formula": "C11H6Li2N6O", "space_group": "Ima2", "property": "phonon spectrum", "method": {"name": "harmonic phonons by finite displacements in r²SCAN+rVV10", "program": "Our DFT code for the forces and phonopy 4.13 for the interpolation, with our own scripts for the force constants and sums", "known_error": "In our tests of r²SCAN, 11 of 136 crystals with a measured structure had an imaginary mode, and in 7 crystals whose lowest mode was at 20i to 73i cm⁻¹, VASP's lay within 9 cm⁻¹ of it."}, "notes": ["The force constants are from frozen waves at 5 distinct wavevectors, on a superlattice that is at least 15 Å across.", "The LO–TO splitting is from Born charges and ε∞ found by perturbation theory in our DFT code with r²SCAN.", "The zone's boundary is listed only where a wave doubles the cell.", "The dispersion's lines are in the reciprocal axes of the conventional cell, and run from Γ up to the wave that doubles the primitive cell. A point with * is interpolated, which is least sure for the lowest branches, and can make a real mode imaginary. At ζ = 0 the longitudinal modes have their shift for that direction. Only the lowest and the highest modes are listed, and … stands for the rest.", "A negative frequency is an imaginary one.", "Wavevectors q are in the reciprocal axes of the conventional cell.", "The remaining notes are on the crystal's structure and ground state.", "The gap in r²SCAN+rVV10 is typically 20 to 30% too narrow, by our tests."], "caution": "Some of these results are doubtful; see the notes after them.", "structure": {"cell": {"a": 7.938, "b": 11.326, "c": 14.631}, "sites": [["Li", "4b", 0.25, 0.1838, 0], ["Li", "4b", 0.25, 0.2161, 0.3062], ["C", "4b", 0.25, 0.0291, 0.8247], ["C", "4b", 0.25, 0.0209, 0.7225], ["C", "4b", 0.25, 0.5244, 0.9147], ["C", "4b", 0.25, 0.5353, 0.63], ["C", "4b", 0.25, 0.5847, 0.3754], ["C", "4b", 0.25, 0.6364, 0.6845], ["C", "4b", 0.25, 0.6293, 0.9653], ["C", "8c", 0.0977, 0.6827, 0.7156], ["C", "8c", 0.097, 0.6834, 0.9873], ["O", "4b", 0.25, 0.1244, 0.8652], ["N", "4b", 0.25, 0.0483, 0.0844], ["N", "4b", 0.25, 0.0624, 0.3727], ["N", "8c", 0.0292, 0.221, 0.2415], ["N", "8c", 0.0309, 0.2283, 0.5036], ["H", "4b", 0.25, 0.1066, 0.6893], ["H", "4b", 0.25, 0.5705, 0.4488], ["H", "8c", 0.14, 0.6368, 0.3551], ["H", "8c", 0.1407, 0.5308, 0.2007]], "relaxed_in": "r²SCAN+rVV10", "starting_structure": "a calculated one from the Materials Cloud three-dimensional crystals database, as copied in the data set Massive Atomic Diversity"}, "values": {"has_imaginary_modes": true, "most_imaginary_frequency_cm-1": -96, "most_imaginary_at": "Γ", "highest_frequency_cm-1": 3172, "optical_frequencies_at_gamma_cm-1": [-96, -49, -8, 28, 43, 48, 49, 56, 57, 63, 64, 73, 75, 79, 80, 86, 87, 90, 91, 94, 105, 108, 109, 113, 117, 123, 129, 129, 134, 141, 144, 144, 163, 164, 175, 176, 180, 182, 186, 186, 195, 199, 201, 201, 208, 216, 216, 216, 222, 305, 307, 365, 372, 412, 412, 416, 417, 424, 424, 445, 452, 458, 458, 460, 466, 467, 470, 482, 483, 486, 486, 488, 488, 493, 493, 510, 510, 564, 564, 581, 582, 583, 585, 635, 637, 639, 639, 640, 640, 643, 643, 703, 703, 714, 718, 826, 827, 868, 872, 900, 902, 1092, 1094, 1106, 1114, 1262, 1272, 1272, 1273, 1278, 1278, 1287, 1287, 1287, 1287, 1365, 1382, 1384, 1385, 1428, 1429, 1438, 1444, 1449, 1462, 1463, 1464, 1698, 1706, 2242, 2245, 2252, 2252, 2254, 2258, 2258, 2262, 2312, 2312, 2318, 2318, 3015, 3016, 3024, 3024, 3067, 3069, 3080, 3081, 3164, 3165, 3172, 3172], "frequencies_at_zone_boundary_cm-1": {"q = (0, 1/2, 1/2)": [-95, -48, -8, 16, 28, 30, 33, 43, 47, 54, 60, 61, 65, 70, 72, 76, 79, 83, 84, 88, 91, 92, 98, 99, 100, 108, 113, 118, 124, 124, 132, 134, 140, 142, 142, 160, 165, 170, 177, 180, 184, 188, 191, 195, 198, 199, 204, 211, 215, 216, 218, 221, 305, 311, 368, 370, 412, 412, 416, 417, 422, 425, 448, 454, 456, 458, 467, 467, 472, 477, 482, 483, 486, 486, 488, 488, 492, 493, 510, 510, 564, 566, 582, 583, 585, 585, 635, 636, 639, 640, 640, 641, 643, 643, 702, 704, 714, 716, 826, 827, 868, 872, 900, 902, 1092, 1094, 1106, 1114, 1262, 1272, 1272, 1274, 1278, 1278, 1287, 1287, 1287, 1287, 1366, 1381, 1385, 1386, 1427, 1429, 1439, 1444, 1450, 1462, 1463, 1464, 1699, 1710, 2243, 2244, 2253, 2253, 2254, 2257, 2259, 2273, 2312, 2312, 2318, 2318, 3015, 3016, 3024, 3024, 3067, 3069, 3080, 3081, 3164, 3165, 3172, 3172], "q = (0, 0, 1)": [-95, -43, 2, 22, 30, 33, 38, 50, 51, 56, 61, 61, 65, 69, 73, 78, 80, 81, 84, 90, 92, 94, 96, 98, 100, 101, 112, 116, 125, 126, 128, 132, 141, 141, 141, 164, 166, 168, 175, 181, 185, 190, 195, 196, 198, 199, 200, 205, 212, 217, 219, 221, 298, 321, 363, 375, 412, 412, 416, 417, 422, 423, 443, 453, 456, 456, 468, 468, 473, 477, 482, 484, 486, 487, 487, 488, 493, 494, 510, 510, 564, 566, 581, 584, 585, 586, 635, 636, 639, 640, 640, 642, 642, 643, 702, 705, 714, 714, 826, 827, 868, 872, 900, 902, 1092, 1094, 1106, 1114, 1262, 1272, 1272, 1275, 1278, 1278, 1287, 1287, 1287, 1287, 1366, 1382, 1383, 1388, 1427, 1429, 1439, 1444, 1450, 1462, 1463, 1465, 1700, 1705, 2242, 2244, 2251, 2254, 2255, 2256, 2264, 2267, 2312, 2312, 2318, 2318, 3015, 3016, 3024, 3024, 3067, 3069, 3080, 3081, 3164, 3165, 3172, 3172], "q = (1/2, 1/2, 0)": [-55, -55, 32, 33, 36, 38, 42, 47, 50, 60, 63, 69, 70, 78, 78, 79, 87, 92, 92, 94, 97, 101, 111, 111, 115, 116, 122, 128, 134, 139, 141, 145, 150, 151, 153, 159, 160, 166, 166, 170, 172, 175, 183, 184, 189, 192, 199, 200, 204, 205, 214, 218, 303, 310, 377, 378, 412, 414, 415, 417, 422, 423, 436, 441, 455, 456, 458, 475, 478, 479, 483, 483, 486, 486, 488, 489, 493, 493, 510, 511, 564, 565, 581, 583, 584, 585, 634, 634, 636, 636, 638, 638, 641, 641, 712, 713, 722, 723, 827, 827, 870, 870, 901, 902, 1093, 1093, 1110, 1111, 1267, 1267, 1272, 1272, 1278, 1278, 1287, 1287, 1287, 1287, 1372, 1373, 1384, 1385, 1429, 1429, 1441, 1442, 1455, 1455, 1464, 1464, 1701, 1702, 2244, 2245, 2250, 2252, 2257, 2259, 2262, 2273, 2312, 2312, 2318, 2318, 3016, 3016, 3024, 3024, 3068, 3068, 3080, 3080, 3164, 3164, 3172, 3172], "q = (1/2, 0, 1/2)": [-54, -54, 30, 30, 38, 38, 43, 43, 53, 53, 63, 63, 76, 76, 81, 81, 89, 89, 94, 94, 102, 102, 105, 105, 119, 119, 122, 122, 136, 136, 143, 143, 151, 151, 158, 158, 162, 162, 169, 169, 174, 174, 183, 183, 190, 190, 199, 199, 204, 204, 216, 216, 307, 307, 378, 378, 413, 413, 416, 416, 422, 422, 440, 440, 452, 452, 467, 467, 480, 480, 483, 483, 486, 486, 488, 488, 493, 493, 510, 510, 565, 565, 582, 582, 585, 585, 634, 634, 636, 636, 638, 638, 641, 641, 712, 712, 722, 722, 827, 827, 870, 870, 902, 902, 1093, 1093, 1111, 1111, 1267, 1267, 1272, 1272, 1278, 1278, 1287, 1287, 1287, 1287, 1373, 1373, 1384, 1384, 1429, 1429, 1441, 1441, 1455, 1455, 1464, 1464, 1701, 1701, 2245, 2245, 2252, 2252, 2257, 2257, 2268, 2268, 2312, 2312, 2318, 2318, 3016, 3016, 3024, 3024, 3068, 3068, 3080, 3080, 3164, 3164, 3172, 3172]}, "dispersion_cm-1": {"(ζ, 0, 0)": {"ζ = 0": [-96, -49, -8, 0, 0, 0, 28, 43, 49, 50, 56, 57, 63, 65, 73, 75, 79, "…", 3081, 3164, 3165, 3172, 3172], "ζ = 1/2*": [-56, -52, 22, 32, 35, 40, 42, 43, 51, 57, 62, 67, 73, 78, 78, "…", 3068, 3068, 3080, 3080, 3165, 3165, 3172, 3172], "ζ = 1": [-95, -43, 2, 22, 30, 33, 38, 50, 51, 56, 61, 61, 65, 69, 73, "…", 3081, 3164, 3165, 3171, 3172]}, "(0, ζ, 0)": {"ζ = 0": [-96, -49, -8, 0, 0, 0, 28, 43, 48, 49, 57, 57, 63, 64, 73, 75, 80, "…", 3081, 3164, 3165, 3172, 3172], "ζ = 1/2*": [-95, -48, -10, 28, 28, 30, 32, 42, 44, 53, 55, 61, 64, 70, 71, "…", 3081, 3164, 3165, 3172, 3172], "ζ = 1": [-95, -43, 2, 22, 30, 33, 38, 50, 51, 56, 61, 61, 65, 69, 73, "…", 3081, 3164, 3165, 3171, 3172]}, "(0, 0, ζ)": {"ζ = 0": [-96, -49, -8, 0, 0, 0, 28, 44, 48, 49, 56, 57, 63, 64, 74, 75, 79, "…", 3081, 3164, 3165, 3172, 3172], "ζ = 1/2*": [-95, -46, -8, 16, 27, 28, 32, 37, 50, 50, 60, 61, 63, 65, 75, "…", 3081, 3164, 3165, 3172, 3172], "ζ = 1": [-95, -43, 2, 22, 30, 33, 38, 50, 51, 56, 61, 61, 65, 69, 73, "…", 3081, 3164, 3165, 3171, 3172]}}, "density_of_states": {"bin_width_cm-1": 200, "percent_of_modes": [28, 6, 19, 8, 4, 3, 9, 5, 1, 0, 0, 8, 0, 0, 0, 8], "percent_imaginary": 1.3}, "mean_frequency_cm-1": null, "zero_point_energy_meV_per_atom": null, "vibrational_entropy_J_per_K_mol_atoms": null, "isochoric_heat_capacity_J_per_K_mol_atoms": null}, "ground_state": {"method": "r²SCAN+rVV10", "program": "our DFT code", "energy_above_hull_meV_per_atom": 317, "magnetic_order": "none"}, "notes_on_the_results": {"notes": ["There are imaginary modes at 5 of the 5 wavevectors that were calculated. The lowest calculated mode is 96i cm⁻¹ at Γ. It has 95% of its kinetic energy on H. H moves furthest. So the crystal would distort at 0 K, unless zero-point motion prevents it. Heat can make such a structure stable, which harmonic phonons can't show.", "The optical frequencies at Γ are without the shift of the longitudinal modes, which takes none above the highest.", "The sums over the modes don't count as values, since they need every mode to be real. With every imaginary mode, which is 1.3% of all, taken as a real one of the same size, the sums over the zone give a mean frequency of 881 cm⁻¹, a zero-point energy of 163.8 meV per atom, and at 298 K an entropy of 16.8 and a heat capacity of 13.1 J/(K·mol of atoms). The lowest gap in the spectrum runs from 222 to 298 cm⁻¹."]}, "run_times": {"this_property": ["Our DFT code, r²SCAN+rVV10 single point, 387 runs: from 14 s (52 atoms, 32 k-points) to 2.0 min (104 atoms, 16 k-points) on 16 vCPUs (Intel Xeon), summing to 4.0 h.", "Our DFT code, r²SCAN DFPT permittivity and Born charges with their ground state (52 atoms, 3×3×3 k-mesh, further k-points of its own for the field's response): 41 s on 16 vCPUs (Intel Xeon).", "phonopy, phonon spectrum and thermal properties from given force constants (52 atoms): 29 s on 4 vCPUs (AMD EPYC).", "phonopy, phonon density of states from given force constants (52 atoms): 11 s on 4 vCPUs (AMD EPYC).", "phonopy, phonon dispersion from given force constants (52 atoms): 4 s on 4 vCPUs (AMD EPYC).", "Together these used 64 vCPU-hours."]}}